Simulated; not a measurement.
{"formula": "ZnGe2P", "space_group": "Pmm2", "property": "optical response and colour of a metal", "method": {"name": "r²SCAN", "program": "dft", "known_error": "In our tests on 21 metals, its reflectance near 633 nm missed the measured one by 4 percentage points in the median, but by 19 to 28 in copper, TiN and AuAl₂, and in an earlier test by 38 in VN."}, "notes": ["The spectrum is that of independent particles, without local fields or spin–orbit coupling. The free electrons' damping isn't calculated, but taken as 0.1 eV. The transitions between bands are smeared by 0.1 eV, and their lifetimes, which would smooth peaks and dips, are left out.", "A reflectance is a flat surface's at normal incidence, and the colour is that of its mirror reflection in daylight. They and ε are means over polarisations. The film is free-standing and has that mean ε, and the sunlight is AM1.5G. The sphere is far smaller than the wavelength, and a value for a range is a mean over photon energy. The dip is the lowest clear local minimum from 390 to 750 nm, and its place is only rough.", "The lowest plasmon is taken as the first energy at which ε₁ rises through zero with an ε₂ under 2, or under 5 if that zero is sharp. The strongest peak of energy loss can lie far higher. Over 8 eV ε₁ often grazes zero, so the plasmon can be many eV wide, and another zero could have counted. Its energy hasn't been tested against measurement."], "values": {"unscreened_plasma_energy_of_free_electrons_eV": 3.6, "least_unscreened_plasma_energy_over_polarisations_eV": 2.06, "polarisation_of_plasmon_and_onset": "along a", "lowest_plasmon_eV": 16.25, "interband_onset_eV": null, "reflectance_percent": {"450 nm": 35, "550 nm": 34, "633 nm": 33, "650 nm": 32}, "permittivity_at_633_nm": {"ε1": 11, "ε2": 6.4}, "dip_in_reflectance": {"wavelength_nm": 700, "reflectance_percent": 30}, "interband_ε2": {"0.5 eV": 8.5, "0.75 eV": 5.6, "1 eV": 5.9, "1.25 eV": 5.3, "1.5 eV": 3.6, "2 eV": 6.6, "3 eV": 9.5, "5 eV": 13}, "colour_CIELAB": {"L*": 65, "a*": 0, "b*": -1, "C*": 1}, "sunlight_absorbed_by_an_opaque_piece_percent": 61, "daylight_through_a_10_nm_film_percent": 45, "width_of_hyperbolic_range_eV": 0.72, "absorption_of_a_small_sphere_in_water_um2_per_um3": {"400 to 700 nm": 8.8, "700 to 1350 nm": 8.4}, "mean_interband_ε2_from_800_to_2500_nm": 5.6}, "structure": {"cell": {"a": 3.513, "b": 4.004, "c": 5.971}, "sites": [["Zn", "1a", 0, 0, 0], ["Ge", "1c", 0.5, 0, 0.3033], ["Ge", "1d", 0.5, 0.5, 0.543], ["P", "1b", 0, 0.5, 0.7947]], "relaxed_in": "r²SCAN", "starting_structure": "a calculated one from the Alexandria database"}, "ground_state": {"method": "r²SCAN", "program": "dft", "energy_above_hull_meV_per_atom": 90, "magnetic_order": "none"}, "notes_on_the_results": {"notes": ["The free electrons' plasma energy is 3.60 eV (5.5 along a, 2.2 along b and 2.1 along c). The plasmon is given for light polarised along a, where the crystal conducts best. That polarisation's ε₁ first rises through zero at 1.70 eV, but with an ε₂ of 3.9 that is too damped to count as a plasmon. With such a loss a zero counts only if its width is under a fifth of its energy, and this one's width is 0.40 eV. The lowest zero that is sharp, or has little loss, is the plasmon at 16.25 eV.", "Up to 8 eV, the mean ε₂ of the transitions between bands has a local peak of 19 at 4.0 eV. For light polarised along a, the ε₂ of the transitions between bands is already over 1 at 0.3 eV, the lowest energy that is looked at, so no onset is given. A clear window, in which it stays under 1 just above the plasmon, is looked for only where the plasmon lies under 5 eV.", "At 633 nm, by axis, ε is 4.0 + 5.3i along a, 13 + 8.0i along b and 16 + 5.8i along c. Depending on the polarisation, it reflects 25% along a, 37% along b and 38% along c, a contrast of 13 points.", "Between 0.5 and 5 eV, a small sphere of it in water absorbs with its most prominent peak at 1.56 eV, where its cross-section for each volume is 13 μm² per μm³ and ε is −2.7 + 4.5i for the polarisation that absorbs most. By 5 eV that cross-section has risen further, to 39. The sphere's plasmon needs ε₁ near −3.5 and a small ε₂.", "From 0.67 eV to 1.39 eV the crystal is hyperbolic: ε₁ is negative for one polarisation and positive for another, and in both larger in size than ε₂. The loss matters least at 0.84 eV, where ε is −29 + 7.6i along a, 1.9 + 9.1i along b and 10 + 5.4i along c. Its lower end is set by the positive ε₁, and just beyond it ε is 5.2 + 5.3i along c. Its upper end is set by the negative ε₁, and just beyond it ε is −5.8 + 5.8i along a."]}, "run_times": {"this_property": ["r²SCAN single point with independent-particle optics (4 atoms, 720 k-points, 360-point k-mesh for the optics, 48 bands, k·p interpolation between the k-points): 38 s on 4 vCPUs (Intel Xeon)."]}}